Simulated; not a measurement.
{"formula": "Cu3GeSe2S2", "space_group": "C2", "property": "electric field gradients and quadrupole couplings", "method": {"name": "r²SCAN", "program": "dft", "known_error": "In our tests on 74 crystals, 83 quadrupole couplings of various elements lay typically 10% from the measured ones, and within 25% four times in five, though small ones can be far off."}, "notes": ["The gradients are for atoms at rest. Vzz is the tensor's principal value of largest size. A coupling is the size of eQVzz/h, for the isotope's tabulated quadrupole moment Q (Stone, IAEA, INDC(NDS)-0833, 2021). A site's number counts its element's sites in the structure's order."], "caution": "Some of these results are doubtful; see the notes after them.", "values": {"sites": {"Cu1": {"Vzz_1e21_V_per_m2": 1.99, "asymmetry": 0.22, "Vzz_axis": "at 71° to its shortest bond (to S)", "isotope": "63Cu", "quadrupole_coupling_size_MHz": 10.6, "highest_NQR_line_MHz": 5.34}, "Cu2": {"Vzz_1e21_V_per_m2": -1.55, "asymmetry": 0.44, "Vzz_axis": "at 27° to its shortest bond (to S)", "isotope": "63Cu", "quadrupole_coupling_size_MHz": 8.23, "highest_NQR_line_MHz": 4.25}, "Ge": {"Vzz_1e21_V_per_m2": -0.34, "asymmetry": 0.55, "isotope": "73Ge", "quadrupole_coupling_size_MHz": 1.62, "highest_NQR_line_MHz": 0.263}, "Se": {"Vzz_1e21_V_per_m2": 28.5, "asymmetry": 0.06}, "S": {"Vzz_1e21_V_per_m2": 12.0, "asymmetry": 0.08, "isotope": "33S", "quadrupole_coupling_size_MHz": 20.2, "highest_NQR_line_MHz": 10.1}}}, "structure": {"cell": {"a": 12.03, "b": 5.366, "c": 5.38, "beta": 116.36}, "sites": [["Cu", "2a", 0, 0, 0], ["Cu", "4c", 0.25, 0.0214, 0.7228], ["Ge", "2b", 0, 0.5313, 0.5], ["Se", "4c", 0.1286, 0.2697, 0.88], ["S", "4c", 0.1237, 0.7695, 0.3757]], "relaxed_in": "r²SCAN", "starting_structure": "a calculated one from the Open Quantum Materials Database"}, "ground_state": {"method": "r²SCAN", "program": "dft", "energy_above_hull_meV_per_atom": 4, "magnetic_order": "none"}, "notes_on_the_results": {"notes": ["By Löwdin's projections, Cu1's d orbitals hold 9.73 electrons, and dxy + dx²−y² − (dxz + dyz)/2 − dz² is −0.01, with z along the axis of Vzz; Cu2's d orbitals hold 9.72 electrons, and dxy + dx²−y² − (dxz + dyz)/2 − dz² is +0.02, with z along the axis of Vzz. These counts move charge from anions to cations, so they compare only between sites with like neighbours, and to about 0.03 electron. A positive imbalance makes Vzz more positive, but uneven p orbitals, which aren't counted, often outweigh it.", "At Ge, Se and S, a coarser mesh of k-points may change the gradient by up to a quarter, or by 0.04 × 10²¹ V/m² where it is small."]}, "run_times": {"this_property": ["r²SCAN single point with electric field gradients, 2 runs (8 atoms): 27 s (1,152 k-points) and 67 s (2,560 k-points) on 16 vCPUs (AMD EPYC).", "r²SCAN single point (8 atoms, 567 k-points): 24 s on 16 vCPUs (AMD EPYC).", "Together these used 31 vCPU-minutes."]}}